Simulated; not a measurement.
{"formula": "TbOs2", "space_group": "P6_3/mmc", "property": "optical response and colour of a metal", "method": {"name": "r²SCAN", "program": "our DFT code", "known_error": "In our tests on 21 metals, its reflectance near 633 nm missed the measured one by 4 percentage points in the median, but by 19 to 28 in copper, TiN and AuAl₂, and in an earlier test by 38 in VN."}, "notes": ["The spectrum is that of independent particles, without local fields or spin–orbit coupling. The free electrons' damping isn't calculated, but taken as 0.1 eV. The transitions between bands are smeared by 0.1 eV, and their lifetimes, which would smooth peaks and dips, are left out.", "A reflectance is a flat surface's at normal incidence, and the colour is that of its mirror reflection in daylight. They and ε are means over polarisations. The film is free-standing and has that mean ε, and the sunlight is AM1.5G. The sphere is far smaller than the wavelength, and a value for a range is a mean over photon energy.", "The 4f electrons of Tb are held in the core, so every transition from or to them is missing.", "The lowest plasmon is taken as the first energy at which ε₁ rises through zero with an ε₂ under 2, or under 5 if that zero is sharp. The strongest peak of energy loss can lie far higher. Over 8 eV ε₁ often grazes zero, so the plasmon can be many eV wide, and another zero could have counted. Its energy hasn't been tested against measurement.", "The remaining notes are on the crystal's structure and ground state.", "Tb is calculated as trivalent, with its 4f electrons held in the core, so their moment and levels are left out. Its PAW file is pslibrary's, regenerated with an added f projector that was set by agreement with VASP.", "The ground state's values with spin–orbit coupling are our DFT code's without it, plus the changes that VASP finds in r²SCAN, since our DFT code can't add it with our PAW files that hold 4f electrons in the core."], "structure": {"cell": {"a": 5.268, "c": 8.936}, "sites": [["Tb", "4f", "1/3", "2/3", 0.0654], ["Os", "2a", 0, 0, 0], ["Os", "6h", 0.8292, 0.6584, 0.25]], "relaxed_in": "r²SCAN", "starting_structure": "a calculated one from the Materials Project"}, "values": {"unscreened_plasma_energy_of_free_electrons_eV": 4.05, "least_unscreened_plasma_energy_over_polarisations_eV": 3.89, "polarisation_of_plasmon_and_onset": "along c", "lowest_plasmon_eV": 8.72, "interband_onset_eV": null, "reflectance_percent": {"450 nm": 58, "550 nm": 62, "633 nm": 64, "650 nm": 63}, "permittivity_at_633_nm": {"ε1": -2.9, "ε2": 37}, "interband_ε2": {"0.5 eV": 73, "0.75 eV": 61, "1 eV": 49, "1.25 eV": 36, "1.5 eV": 38, "2 eV": 36, "3 eV": 19, "5 eV": 11}, "plasmonic_quality_−ε1/ε2_at_633_nm": 0.08, "colour_CIELAB": {"L*": 83, "a*": 3, "b*": 3, "C*": 4}, "sunlight_absorbed_by_an_opaque_piece_percent": 37, "daylight_through_a_10_nm_film_percent": 16, "width_of_hyperbolic_range_eV": 0.0, "absorption_of_a_small_sphere_in_water_um2_per_um3": {"400 to 700 nm": 11, "700 to 1350 nm": 3.6}, "mean_interband_ε2_from_800_to_2500_nm": 50}, "ground_state": {"method": "r²SCAN", "program": "our DFT code", "energy_above_hull_meV_per_atom": 0, "magnetic_order_without_4f_moments": "none"}, "notes_on_the_results": {"notes": ["The free electrons' plasma energy is 4.05 eV (3.9 across c and 4.4 along c). The plasmon is given for light polarised along c, where the crystal conducts best. That polarisation's ε₁ first rises through zero at 0.86 eV, but with an ε₂ of 48 that is too damped to count as a plasmon. The lowest zero that is sharp, or has little loss, is the plasmon at 8.72 eV.", "For light polarised along c, the ε₂ of the transitions between bands is already over 1 at 0.3 eV, the lowest energy that is looked at, so no onset is given. A clear window, in which it stays under 1 just above the plasmon, is looked for only where the plasmon lies under 5 eV.", "At 633 nm, by axis, ε is −5.1 + 37i across c and 1.7 + 36i along c. Depending on the polarisation, it reflects 66% across c and 62% along c, a contrast of 3 points by the unrounded values.", "The absorption of a small sphere of it in water has no strong, clear peak between 0.5 and 5 eV, but rises to 50 μm² per μm³ by 5 eV. The sphere's plasmon needs ε₁ near −3.5 and a small ε₂.", "From 3.61 eV to 4.31 eV, ε₁ is negative for one polarisation and positive for another, and that is the widest of several such stretches. But to count as hyperbolic it has to be larger in size than ε₂ in both, and no such range is 0.05 eV wide. Within that stretch it comes nearest at 3.76 eV, where ε is −5.1 + 14i across c and 2.2 + 12i along c.", "The remaining notes are on the crystal's structure and ground state.", "An estimate puts this formula's other structure higher. It rests on a stored DFT result in VASP's r²SCAN+rVV10, shifted by a fit to the scale of our DFT code's r²SCAN. Only the shift depends on a structure that a learned potential relaxed."]}, "run_times": {"this_property": ["Our DFT code, r²SCAN single point with independent-particle optics (12 atoms, 320 k-points, 124 empty bands): 23 min on 4 vCPUs (AMD EPYC)."]}}